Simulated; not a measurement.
{"formula": "Ba2AgZrTe5", "space_group": "Cmc2_1", "property": "plasma frequency and Fermi velocity", "method": {"name": "r²SCAN+rVV10", "program": "The DFT code and BoltzTraP2 26.3.1", "known_error": "In our tests on 28 metals, its plasma frequencies missed the measured ones by 13% in the median and were mostly too high, most of all in the magnets Fe and FeSn, at 1.7 and 2.6 times the measured."}, "notes": ["BoltzTraP2 interpolated the bands from 3261 irreducible k-points. The sums over the Fermi surface are at 300 K, without spin–orbit coupling. The plasma frequency is Drude's, unscreened. All electrons are taken to have one mean free path λ, which isn't calculated. Correlations that make electrons heavier are left out."], "values": {"plasma_frequency_eV": 1.59, "rms_fermi_velocity_1e5_m_per_s": 2.78, "resistivity_times_mean_free_path_1e-16_ohm_m2": 56.7, "lowest_plasma_frequency_eV": 0.92, "highest_plasma_frequency_eV": 2.05, "resistivity_times_mean_free_path_along_best_axis_1e-16_ohm_m2": 36.0, "resistivity_times_mean_free_path_along_worst_axis_1e-16_ohm_m2": 174}, "structure": {"cell": {"a": 4.409, "b": 19.884, "c": 13.715}, "sites": [["Ag", "4a", 0, 0.0668, 0], ["Ba", "4a", 0, 0.3771, 0.2661], ["Ba", "4a", 0, 0.38, 0.8986], ["Zr", "4a", 0, 0.3091, 0.5886], ["Te", "4a", 0, 0.0009, 0.3262], ["Te", "4a", 0, 0.161, 0.5831], ["Te", "4a", 0, 0.2012, 0.9416], ["Te", "4a", 0, 0.2003, 0.231], ["Te", "4a", 0, 0.4554, 0.6134]], "relaxed_in": "r²SCAN+rVV10", "starting_structure": "a calculated one from the Alexandria database"}, "ground_state": {"method": "r²SCAN+rVV10", "program": "dft", "energy_above_hull_meV_per_atom": 67, "magnetic_order": "none"}, "notes_on_the_results": {"notes": ["The plasma frequency is 2.05 eV along a, 1.59 along c and 0.92 along b, with a root mean square of 1.59. On their own k-mesh, these sums have 0.42 states per eV and atom at the Fermi level.", "The resistivity times λ is 36.0 × 10⁻¹⁶ Ω m² along a, 51.6 along c and 174 along b, with a harmonic mean of 56.7."]}, "run_times": {"this_property": ["r²SCAN+rVV10 single point with band energies, 15 runs (18 atoms, 80 k-points): from 40 s (bands at 34 k-points) to 5.8 min (bands at 627 k-points) on 16 vCPUs, summing to 48 min.", "BoltzTraP2, band interpolation and Boltzmann transport, 5 runs (18 atoms): from 3 s (7 bands, 34 irreducible k-points) to 9 s (8 bands, 1,254 irreducible k-points) on 4 vCPUs (AMD EPYC), summing to 22 s.", "BoltzTraP2, band interpolation and Boltzmann transport (18 atoms, 8 bands, 3,261 irreducible k-points): 30 s on 32 vCPUs (AMD EPYC).", "Together these used 13 vCPU-hours."]}}